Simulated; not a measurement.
{"formula": "LaHg2", "space_group": "P6/mmm", "property": "optical response and colour of a metal", "method": {"name": "r²SCAN", "program": "dft", "known_error": "In our tests on 21 metals, its reflectance near 633 nm missed the measured one by 4 percentage points in the median, but by 19 to 28 in copper, TiN and AuAl₂, and in an earlier test by 38 in VN."}, "notes": ["The spectrum is that of independent particles, without local fields or spin–orbit coupling. The free electrons' damping isn't calculated, but taken as 0.1 eV. The transitions between bands are smeared by 0.1 eV, and their lifetimes, which would smooth peaks and dips, are left out.", "A reflectance is a flat surface's at normal incidence, and the colour is that of its mirror reflection in daylight. They and ε are means over polarisations. The film is free-standing and has that mean ε, and the sunlight is AM1.5G. The sphere is far smaller than the wavelength, and a value for a range is a mean over photon energy. The dip is the lowest clear local minimum from 390 to 750 nm, and its place is only rough.", "These are the figures of the magnetic order that is given, and can change much with that order. The plasma energy and colour can be far off if the moments are false. r²SCAN misplaces the f levels of La, so the transitions from or to them are unreliable.", "The lowest plasmon is taken as the first energy at which ε₁ rises through zero with an ε₂ under 2, or under 5 if that zero is sharp. The strongest peak of energy loss can lie far higher.", "The remaining notes are on the crystal's structure and ground state.", "A measured crystal that otherwise matches it is reported with a distortion to a lower symmetry, which the calculated one lacks."], "caution": "The crystal's structure or ground state is in some doubt; see the notes after the results.", "structure": {"cell": {"a": 5.016, "c": 3.654}, "sites": [["La", "1a", 0, 0, 0], ["Hg", "2d", "1/3", "2/3", 0.5]], "relaxed_in": "r²SCAN", "starting_structure": "a calculated one from the Materials Project"}, "values": {"unscreened_plasma_energy_of_free_electrons_eV": 4.71, "least_unscreened_plasma_energy_over_polarisations_eV": 4.03, "polarisation_of_plasmon_and_onset": "along c", "lowest_plasmon_eV": 6.76, "interband_onset_eV": null, "reflectance_percent": {"450 nm": 44, "550 nm": 59, "633 nm": 67, "650 nm": 67}, "permittivity_at_633_nm": {"ε1": -12, "ε2": 18}, "dip_in_reflectance": {"wavelength_nm": 460, "reflectance_percent": 44}, "interband_ε2": {"0.5 eV": 35, "0.75 eV": 33, "1 eV": 34, "1.25 eV": 26, "1.5 eV": 25, "2 eV": 16, "3 eV": 12, "5 eV": 7.7}, "plasmonic_quality_−ε1/ε2_at_633_nm": 0.66, "colour_CIELAB": {"L*": 81, "a*": 3, "b*": 14, "C*": 14}, "sunlight_absorbed_by_an_opaque_piece_percent": 39, "daylight_through_a_10_nm_film_percent": 32, "width_of_hyperbolic_range_eV": 0.0, "absorption_of_a_small_sphere_in_water_um2_per_um3": {"400 to 700 nm": 20, "700 to 1350 nm": 5.1}, "mean_interband_ε2_from_800_to_2500_nm": 30}, "ground_state": {"method": "r²SCAN", "program": "dft", "energy_above_hull_meV_per_atom": 0, "magnetic_order": "ferromagnetic", "kind_of_order_is_decided_in_this_method": false}, "notes_on_the_results": {"notes": ["The free electrons' plasma energy is 4.71 eV (4.0 across c and 5.8 along c). The plasmon is given for light polarised along c, where the crystal conducts best. With the transitions between bands, the lowest plasmon lies at 6.76 eV, where that polarisation's ε₁ rises through zero and ε₂, with the free electrons' part, is 1.8. By axis, the lowest plasmons are: none under 8 eV (a zero at 0.74 eV is too damped) across c and 6.76 eV along c.", "Up to 8 eV, the mean ε₂ of the transitions between bands has local peaks of 13 at 3.2 eV, 7.9 at 5.0 eV and 2.7 at 7.3 eV. For light polarised along c, the ε₂ of the transitions between bands is already over 1 at 0.3 eV, the lowest energy that is looked at, so no onset is given. A clear window, in which it stays under 1 just above the plasmon, is looked for only where the plasmon lies under 5 eV.", "At 633 nm, depending on the polarisation, it reflects 69% across c and 64% along c, a contrast of 5 points.", "Between 0.5 and 5 eV, a small sphere of it in water absorbs with its most prominent peak at 4.68 eV, where its cross-section for each volume is 87 μm² per μm³ and ε is −2.2 + 5.2i for the polarisation that absorbs most. The sphere's plasmon needs ε₁ near −3.5 and a small ε₂.", "From 6.76 eV to 8 eV, the highest that is looked at, ε₁ is negative for one polarisation and positive for another, and that is the widest of several such stretches. But to count as hyperbolic it has to be larger in size than ε₂ in both, and no such range is 0.05 eV wide. Within that stretch it comes nearest at 7.88 eV, where ε is −0.52 + 2.3i across c and 0.46 + 2.0i along c.", "The remaining notes are on the crystal's structure and ground state.", "The magnetic order is undecided, since a rougher run with opposed spins, which are slight within the atomic spheres, ended near or below parallel spins and wasn't followed up. DFT often gives a metal weak moments that the real one lacks, so this one's may not be real."]}, "run_times": {"this_property": ["r²SCAN single point with independent-particle optics (3 atoms, 3,042 k-points, 35 empty bands, spin-polarised): 19 min on 4 vCPUs (AMD EPYC)."]}}